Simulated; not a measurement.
{"formula": "LiBa2GaS4", "space_group": "P2_1/m", "property": "surface energy and band edges", "of": {"face": "(1 0 -1)", "termination": "Li, with Ba at 0.59 Å beneath it as cut"}, "method": {"name": "r²SCAN+rVV10 on a slab, with HSE06 for the band edges that are marked so", "program": "dft", "known_error": "In our tests on ten faces, ionisation energies were on average 0.4 eV off in HSE06 and 0.8 in r²SCAN, and up to 1.1 and 1.7 too low (MgO), and seven faces' affinities 0.3 and 0.4 eV off on average, and up to 0.9 and 1.2; the surface energy is untested."}, "notes": ["The cut breaks 9.3 Ba–S (3.21 to 3.23 Å) and 3.1 Li–S (2.49 Å) bonds per nm², for the two new faces together.", "The slab is bare and stoichiometric. A learned potential (PET-OMat) chose its cut and starting positions, from which r²SCAN+rVV10 relaxed it, with its middle held. A reconstruction may have been missed.", "The remaining notes are on the crystal's structure and ground state.", "The gap in r²SCAN+rVV10 is typically 20 to 30% too narrow, by our tests."], "structure": {"cell": {"a": 7.211, "b": 6.952, "c": 8.226, "beta": 106.59}, "sites": [["Li", "2e", 0.2213, 0.25, 0.3055], ["Ba", "2e", 0.745, 0.25, 0.4367], ["Ba", "2e", 0.7599, 0.25, 0.9398], ["Ga", "2e", 0.2234, 0.25, 0.8042], ["S", "2e", 0.3957, 0.25, 0.0847], ["S", "2e", 0.4018, 0.25, 0.6132], ["S", "4f", 0.0116, 0.0011, 0.7471]], "relaxed_in": "r²SCAN+rVV10", "starting_structure": "a calculated one from the Open Quantum Materials Database", "slab": {"atoms": 48, "thickness_A": 18.4, "surface_cell": {"a": 6.95, "b": 9.26, "gamma": 90.0}}}, "values": {"surface_energy_J_per_m2": 0.47, "ionisation_energy_eV": 4.28, "electron_affinity_eV": 1.81, "ionisation_energy_hse06_eV": 4.61, "electron_affinity_hse06_eV": 1.56, "gap_at_face_eV": 2.47, "tensile_surface_stress_averaged_over_directions_N_per_m": 0.3, "outer_atoms_move_out_from_slab_middle_A": {"Li": -0.44}}, "ground_state": {"method": "r²SCAN+rVV10", "program": "dft", "energy_above_hull_meV_per_atom": 0, "magnetic_order": "none"}, "run_times": {"this_property": ["The learned potential PET-OMat, first guess at the structure, which DFT may not use (16 atoms): 7 s on 4 vCPUs (AMD EPYC).", "The learned potential PET-OMat, screening and relaxations of candidate slabs, 3 runs (at most 128 atoms): from 83 s (1 face) to 8.1 min (16 faces) on 16 vCPUs, summing to 11 min.", "r²SCAN+rVV10 relaxation in a fixed cell, 8 runs (cell with vacuum): from 20 s (32 atoms, 9 k-points, 5 steps) to 1.9 min (128 atoms, 3 k-points, 7 steps) on 16 vCPUs (AMD EPYC), summing to 7.5 min.", "r²SCAN+rVV10 single point, 9 runs (cell with vacuum): from 12 s (32 atoms, 9 k-points) to 57 s (128 atoms, 3 k-points) on 16 vCPUs (AMD EPYC), summing to 4.4 min.", "r²SCAN+rVV10 single point, 5 runs: from 14 s (16 atoms, 36 k-points) to 38 s (32 atoms, 4 k-points, cell with vacuum) on 4 vCPUs (AMD EPYC), summing to 1.9 min.", "r²SCAN+rVV10 single point with band energies, 4 runs (cell with vacuum): from 39 s (48 atoms, 9 k-points, bands at 14 k-points) to 3.6 min (128 atoms, 3 k-points, bands at 10 k-points) on 16 vCPUs (AMD EPYC), summing to 7.9 min.", "r²SCAN+rVV10 single point with band energies, 2 runs (16 atoms, bands at 1 k-point): 12 s (3×3×3 k-mesh) and 14 s (24 k-points) on 4 vCPUs (AMD EPYC).", "HSE06 single point with band energies (16 atoms, 24 k-points, bands at 1 k-point): 17 s on 16 vCPUs (AMD EPYC).", "HSE06 single point, 3 runs (cell with vacuum): from 33 s (32 atoms, 4 k-points) to 2.4 min (80 atoms, 2 k-points) on 16 vCPUs (AMD EPYC), summing to 3.6 min.", "Together these used 9.4 vCPU-hours.", "These runs were for 4 cuts of its faces together."]}}